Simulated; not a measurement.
{"formula": "ZnInGaO4", "crystal": "ordered InGaZnO4", "space_group": "R3m", "property": "how much a point defect lowers the lattice thermal conductivity", "of": {"defect": "a vacancy on In's site", "site": "3a (0, 0, 0.2153)", "charge": -3, "unpaired_electrons": 0, "masses_amu": {"In": 114.8}, "1e20_per_cm3_as_percent_of_the_atoms": 0.12}, "series": ["Defects on In's site in ordered InGaZnO4, at a charge of −3, as scatterers of heat", "A vacancy on In's site in ordered InGaZnO4, at each charge, as a scatterer of heat", "A vacancy on In's site in different crystals, at a charge of −3, as a scatterer of heat"], "method": {"programs": "VASP 6.6.1 for the forces, phono3py 4.13 for three-phonon scattering and the Boltzmann equation, FourPhonon 1.3 for four-phonon scattering, and our own scripts for the sum over the three lowest branches, isotope scattering (by Tamura's formula), relaxations, force constants and T-matrix", "steps": ["The defect was relaxed in r²SCAN from only 3 starting structures, which ended within 0.01 eV of each other, and the lowest was kept, so a lower structure may have been missed. Its charge and spin were chosen to give a closed shell, and we haven't checked that this charge is the stable one at any Fermi level.", "It was relaxed in r²SCAN in supercells of 63 and 175 sites, and from r²SCAN's structure in HSE06 and in PBEsol in 63, each at that method's own lattice constants, in a uniform background charge. Its distances and stretching constants are given for the large supercell in r²SCAN, and for the small one in the other two.", "In each of those, force constants were calculated for the first neighbours of the vacant site, and for any far-moved or spin-bearing atoms and their neighbours, by moves of ±0.02 Å, with symmetry used for equivalent atoms. In r²SCAN's small supercell that was done for the nearest 13 atoms, out to about the second neighbours, and every method takes the outer ones' part from there. HSE06 and PBEsol take the change from the small supercell to the large one from r²SCAN. Further out, to about 9 Å, the change in the force constants comes from the defect's strain and the pure crystal's third-order constants.", "Each phonon's rate of scattering is the T-matrix's, which holds to all orders for one defect in an endless crystal (after Mingo and others, 2010). It's averaged over the defect's orientations, multiplied by the concentration, and added to the phonon's other rates. A rate that is given for a frequency is a weighted mean over the phonons within about 12% of it, each scaled to it as the fourth power (or within about 20% and as the square, for the pure crystal's). So near a sharp resonance it can be far from the rate at that very frequency. Mass and bonds interfere, so their separate parts don't add up to the whole. A resonance here is a frequency at which one scattering channel's phase shift rises through an odd multiple of π/2, where that channel scatters as strongly as it can. It may be sharp or very broad, and is counted only if the shift goes on by at least 0.1π before it falls back. The shifts are found with the crystal's spectrum smoothed over about 0.2% of its highest frequency, so a resonance that needs a sharper feature of that spectrum, such as a flat band's edge, isn't counted. In 200 tests on coarser grids of frequencies and wavevectors, 96% gave the same result within 3%. In the others the lowest resonance moved by up to 60%, or was found on only one grid.", "The pure crystal was relaxed in each method, at 0 K and with no thermal expansion. HSE06's was relaxed in r²SCAN with the hybrid's change in the forces and stress added, as found in a supercell of 63 atoms.", "Its harmonic force constants come from moving each atom by ±0.02 Å, in r²SCAN in a supercell of 224 atoms. HSE06's and PBEsol's are those, plus the method's own difference from r²SCAN in 63 atoms. Each supercell has one k-point, away from Γ, and a cutoff of 420 eV. The dipoles' long-range part has VASP's Born charges in PBEsol, and the electronic permittivity in r²SCAN from our DFT code. It's multiplied by 1.07 in HSE06 and 0.89 in PBEsol, as fitted to their distant force constants.", "Its third- and fourth-order constants were fitted to the forces in small, randomly shaken supercells, in r²SCAN and in PBEsol. HSE06 has no fit of its own. It takes r²SCAN's, with the third order multiplied by 0.97, the ratio of the two methods' cubic forces in one shaken supercell.", "The conductivity is the lattice's alone, with three-phonon, four-phonon and natural isotope scattering, and is a mean over directions unless one is named. Relaxation times were summed over a mesh of 4,761 wavevectors, except in the three lowest branches, which our own script summed over 6,000 distinct ones that crowd towards Γ. There the three- and four-phonon rates are interpolated, with the three-phonon ones near Γ calculated on meshes two and four times as fine. For longer waves than were calculated, both are taken to fall as the square of the frequency. What the full solution of the Boltzmann equation adds to the relaxation times' result was taken from a mesh of 729 wavevectors, and the tunnelling between branches was added."], "known_error": "This method missed our pass mark against measurements at 300 K. For 11 impurities that give few free carriers, r²SCAN's added thermal resistivity is typically off by a factor of 1.6, either way, where the mark was 1.5. The worst three are off by 2.5 to 3, and the conductivity itself typically by 22%. Of 21 pairs of their samples that differ clearly, 15 are in the right order. A twelfth impurity gave no result. No oxide is in that check. It's much worse for dopants that give free carriers. For five in Si, 3C-SiC and GaN, the measured added resistivity is typically four times r²SCAN's, and can be far more, probably because the carriers' own scattering is left out. So these values aren't those of a crystal with that many free carriers. The change in the force constants is cut off beyond the nearest atoms, in every method alike. Against r²SCAN's own forces for a frozen sound wave, on ten dopants, that put the bonds' part of the scattering off by about 10% in the middle of the acoustic band, and by a typical factor of 1.5 (2.7 at worst) at the lowest frequencies tested, either way. Against published calculations of 12 defects, r²SCAN's added resistivity is within 40% for nine. For three shallow dopants it's about two to four times smaller than theirs, which we haven't explained."}, "results": {"r²SCAN": {"mean_conductivity_at_300_K_without_free_carriers_W_per_m_K": {"pure": 24.6, "1e17 per cm³": 24.6, "1e18 per cm³": 24.5, "1e19 per cm³": 23.1, "1e20 per cm³": 16.7, "1e21 per cm³": 7.47}, "defects_per_cm3_that_lower_it_by": {"a tenth": 1.8e+19, "half": 2.8e+20}, "with_1e20_defects_per_cm3": {"fall_at_300_K_percent": 32, "added_thermal_resistivity_at_300_K_m_K_per_kW": 19, "other_conductivities_W_per_m_K": {"across c, at 300 K": {"pure": 27.8, "with_defects": 18.0}, "along c, at 300 K": {"pure": 18.2, "with_defects": 14.0}, "at 200 K": {"pure": 43.5, "with_defects": 24.8}, "at 400 K": {"pure": 17.2, "with_defects": 12.8}, "at 600 K": {"pure": 10.6, "with_defects": 8.69}, "with boundaries that limit free paths to 20 nm, at 300 K": {"pure": 5.76, "with_defects": 4.47}, "with boundaries that limit free paths to 100 nm, at 300 K": {"pure": 10.4, "with_defects": 7.03}, "with boundaries that limit free paths to 1000 nm, at 300 K": {"pure": 17.0, "with_defects": 10.7}}, "below_which_half_of_the_heat_is_carried_by_relaxation_times_at_300_K": {"frequency_THz": {"pure": 1.7}, "free_path_nm": {"pure": 180}}, "mean_scattering_rates_of_phonons_at_300_K_per_ns": {"0.5 THz": {"by_the_defects": 0.19, "in_the_pure_crystal": 1.8}, "1 THz": {"by_the_defects": 3.0, "in_the_pure_crystal": 8.0}, "1.5 THz": {"by_the_defects": 15, "in_the_pure_crystal": 21}, "2 THz": {"by_the_defects": 33, "in_the_pure_crystal": 37}, "3 THz": {"by_the_defects": 120, "in_the_pure_crystal": 130}, "4 THz": {"by_the_defects": 120, "in_the_pure_crystal": 170}}}, "lowest_resonance": {"frequency_THz": 3.0}, "the_neighbours_of_the_empty_site": [{"to": "3 O", "distance_Å": 2.45}, {"to": "3 O", "distance_Å": 2.49}], "In's_neighbours_in_the_pure_crystal": [{"to": "6 O", "distance_Å": 2.19, "stretching_constant_eV_per_Å2": 4.3}]}, "HSE06": {"mean_conductivity_at_300_K_without_free_carriers_W_per_m_K": {"pure": 25.5, "1e17 per cm³": 25.5, "1e18 per cm³": 25.3, "1e19 per cm³": 24.0, "1e20 per cm³": 17.5, "1e21 per cm³": 8.02}, "defects_per_cm3_that_lower_it_by": {"a tenth": 1.9e+19, "half": 3e+20}, "with_1e20_defects_per_cm3": {"fall_at_300_K_percent": 31, "added_thermal_resistivity_at_300_K_m_K_per_kW": 18, "other_conductivities_W_per_m_K": {"across c, at 300 K": {"pure": 28.7, "with_defects": 18.9}, "along c, at 300 K": {"pure": 19.1, "with_defects": 14.9}, "at 200 K": {"pure": 44.8, "with_defects": 26.1}, "at 400 K": {"pure": 17.8, "with_defects": 13.3}, "at 600 K": {"pure": 11.0, "with_defects": 9.06}, "with boundaries that limit free paths to 20 nm, at 300 K": {"pure": 5.88, "with_defects": 4.57}, "with boundaries that limit free paths to 100 nm, at 300 K": {"pure": 10.7, "with_defects": 7.25}, "with boundaries that limit free paths to 1000 nm, at 300 K": {"pure": 17.4, "with_defects": 11.1}}, "below_which_half_of_the_heat_is_carried_by_relaxation_times_at_300_K": {"frequency_THz": {"pure": 1.7}, "free_path_nm": {"pure": 180}}, "mean_scattering_rates_of_phonons_at_300_K_per_ns": {"0.5 THz": {"by_the_defects": 0.16, "in_the_pure_crystal": 1.7}, "1 THz": {"by_the_defects": 2.4, "in_the_pure_crystal": 8.2}, "1.5 THz": {"by_the_defects": 12, "in_the_pure_crystal": 20}, "2 THz": {"by_the_defects": 30, "in_the_pure_crystal": 35}, "3 THz": {"by_the_defects": 100, "in_the_pure_crystal": 120}, "4 THz": {"by_the_defects": 120, "in_the_pure_crystal": 170}}}, "lowest_resonance": {"frequency_THz": 3.1}, "the_neighbours_of_the_empty_site": [{"to": "1 O", "distance_Å": 2.42}, {"to": "2 O", "distance_Å": 2.44}, {"to": "1 O", "distance_Å": 2.46}, {"to": "2 O", "distance_Å": 2.48}], "In's_neighbours_in_the_pure_crystal": [{"to": "6 O", "distance_Å": 2.19, "stretching_constant_eV_per_Å2": 4.1}]}, "PBEsol": {"mean_conductivity_at_300_K_without_free_carriers_W_per_m_K": {"pure": 23.3, "1e17 per cm³": 23.3, "1e18 per cm³": 23.2, "1e19 per cm³": 21.9, "1e20 per cm³": 15.8, "1e21 per cm³": 7.08}, "defects_per_cm3_that_lower_it_by": {"a tenth": 1.8e+19, "half": 2.8e+20}, "with_1e20_defects_per_cm3": {"fall_at_300_K_percent": 32, "added_thermal_resistivity_at_300_K_m_K_per_kW": 21, "other_conductivities_W_per_m_K": {"across c, at 300 K": {"pure": 26.2, "with_defects": 16.9}, "along c, at 300 K": {"pure": 17.5, "with_defects": 13.4}, "at 200 K": {"pure": 41.0, "with_defects": 23.4}, "at 400 K": {"pure": 16.3, "with_defects": 12.0}, "at 600 K": {"pure": 10.2, "with_defects": 8.29}, "with boundaries that limit free paths to 20 nm, at 300 K": {"pure": 5.48, "with_defects": 4.24}, "with boundaries that limit free paths to 100 nm, at 300 K": {"pure": 9.81, "with_defects": 6.62}, "with boundaries that limit free paths to 1000 nm, at 300 K": {"pure": 16.0, "with_defects": 10.1}}, "below_which_half_of_the_heat_is_carried_by_relaxation_times_at_300_K": {"frequency_THz": {"pure": 1.6}, "free_path_nm": {"pure": 190}}, "mean_scattering_rates_of_phonons_at_300_K_per_ns": {"0.5 THz": {"by_the_defects": 0.22, "in_the_pure_crystal": 1.9}, "1 THz": {"by_the_defects": 3.4, "in_the_pure_crystal": 8.4}, "1.5 THz": {"by_the_defects": 17, "in_the_pure_crystal": 22}, "2 THz": {"by_the_defects": 36, "in_the_pure_crystal": 40}, "3 THz": {"by_the_defects": 120, "in_the_pure_crystal": 120}, "4 THz": {"by_the_defects": 120, "in_the_pure_crystal": 190}}}, "lowest_resonance": {"frequency_THz": 2.9}, "the_neighbours_of_the_empty_site": [{"to": "1 O", "distance_Å": 2.41}, {"to": "3 O", "distance_Å": 2.43}, {"to": "2 O", "distance_Å": 2.46}], "In's_neighbours_in_the_pure_crystal": [{"to": "6 O", "distance_Å": 2.19, "stretching_constant_eV_per_Å2": 4.1}]}}, "agreement": "At 300 K, 1e20 of these defects per cm³ lower the mean conductivity by 32% in r²SCAN, 31% in HSE06 and 32% in PBEsol. So the methods agree closely on the added resistivity, whose largest value is 1.16 times the smallest. The lowest resonance is at 3.0 THz in r²SCAN, 3.1 THz in HSE06 and 2.9 THz in PBEsol.", "structure": {"host": {"cell_in_Å": {"r²SCAN": {"a": 3.317, "c": 25.809}, "HSE06": {"a": 3.313, "c": 25.837}, "PBEsol": {"a": 3.317, "c": 25.791}}, "sites_in_r²SCAN": [["Zn", "3a", 0.0, 0.0, -0.0004], ["In", "3a", 0.0, 0.0, 0.2153], ["Ga", "3a", 0.0, 0.0, 0.4313], ["O", "3a", 0.0, 0.0, 0.0973], ["O", "3a", 0.0, 0.0, 0.3548], ["O", "3a", 0.0, 0.0, 0.507], ["O", "3a", 0.0, 0.0, 0.9232]], "starting_structure": "a calculated one from the Materials Project"}, "nearby_atoms_in_r²SCAN_in_Å_from_the_empty_site_with_x_along_a_and_y_in_the_plane_of_a_and_b": [["O", -1.86, -1.07, -1.17], ["O", 0.0, 2.15, -1.17], ["O", 1.86, -1.07, -1.17], ["O", -1.92, 1.11, 1.16], ["O", 0.0, -2.21, 1.16], ["O", 1.91, 1.11, 1.16], ["O", 0.0, 0.0, -3.1], ["In", 1.62, -2.8, 0.0], ["In", 1.62, 2.8, 0.0], ["In", -1.62, 2.8, 0.0], ["In", 3.24, 0.0, 0.0], ["In", -3.24, 0.0, 0.0], ["In", -1.62, -2.8, 0.0]]}, "notes": {"on all the methods": ["These values are for this defect alone, spread at random, with no clusters or precipitates. The higher concentrations may be far more than the crystal can dissolve.", "A charged defect comes with free carriers or with other defects that balance its charge, and their own scattering is left out, as is any heat that carriers conduct. For a shallow dopant, the free carriers can scatter more than the dopant does.", "The charge's pull on the ions is included only within the supercell. In 16 tests in r²SCAN, carrying it on to 11 Å by Coulomb's law typically raised the added resistivity by about 10% (from −4 to +21%), so it's probably a little low here, unless other charges screen that pull. The rates at the lowest frequencies typically rose by half, and at most nearly threefold, while some others fell. In 56 more tests it moved the lowest resonance by over 10% in about a tenth, and at most by a factor of two.", "In r²SCAN the defect has less symmetry in the small supercell than in the large one. So where HSE06 and PBEsol split neighbours or stiffnesses that are alike in r²SCAN, that's probably their small supercell's doing.", "Spin–orbit coupling is left out.", "In r²SCAN, the added resistivity at 1e20 per cm³ changes by under 0.1% without the finest mesh of wavevectors, by relaxation times, and by 14% if the second neighbours' own force constants come from the strain alone.", "The real material's atoms are disordered, which scatters phonons strongly. This ordered model conducts much better, so a defect lowers its conductivity by a larger share.", "The pure crystal's own force constants and scattering rates were calculated once beforehand, in 1,491 core-hours, which the runs below leave out.", "VASP prints its BRMIX warning once in a charged cell's first, rough run, since that starts from neutral atoms' density. That one is harmless."]}, "run_times": ["r²SCAN relaxation in VASP, 4 runs (62 atoms): 147 to 1,588 s each on 16 vCPUs (AMD EPYC).", "r²SCAN force constants in VASP, 2 runs (62 atoms): 1,416 to 3,418 s each on 16 vCPUs (Intel Xeon).", "the change in the force constants, and the supercell's stability, 4 runs: 1 to 2 s each on 4 vCPUs (AMD EPYC, Intel Xeon).", "r²SCAN relaxation in VASP, 2 runs (174 atoms): 1,136 to 1,629 s each on 32 vCPUs (AMD EPYC).", "r²SCAN force constants in VASP, 2 runs (174 atoms): 2,156 to 6,039 s each on 32 vCPUs (AMD EPYC, Intel Xeon).", "the T-matrix, and the Boltzmann equation in phono3py, 3 runs: 303 to 368 s each on 16 vCPUs (AMD EPYC, Intel Xeon).", "the scattering's phase shifts, for any resonances, 3 runs: 80 to 81 s each on 16 vCPUs (AMD EPYC).", "HSE06 relaxation in VASP (62 atoms): 1,475 s on 16 vCPUs (Intel Xeon).", "HSE06 force constants in VASP, 4 runs (62 atoms): 1,337 to 2,825 s each on 16 vCPUs (AMD EPYC, Intel Xeon).", "PBEsol relaxation in VASP (62 atoms): 257 s on 16 vCPUs (AMD EPYC).", "PBEsol force constants in VASP (62 atoms): 1,200 s on 16 vCPUs (AMD EPYC)."]}